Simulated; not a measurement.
{"formula": "PbZnO3", "space_group": "R3c", "property": "dielectric response", "method": {"name": "r²SCAN perturbation theory, at 0 K", "program": "dft", "known_error": "In our tests against measurements, in r²SCAN, electronic permittivities were typically 5% off (81 crystals)."}, "notes": ["The remaining notes are on the crystal's structure and ground state.", "The gap of an oxide of Zn, Cd, In or tetravalent Sn in r²SCAN is often half the real one."], "caution": "Some of these results are doubtful; see the notes after them.", "values": {"static_permittivity": null, "electronic_permittivity": null, "ionic_permittivity": null, "refractive_index": null, "principal_refractive_indices": null, "birefringence": null, "reflectance_below_the_gap": null, "electronic_polarisability_Å3_per_formula_unit": null, "static_permittivity_tensor": null, "electronic_permittivity_tensor": null, "born_charges_e": null, "infrared_active_frequencies_cm-1": null, "permittivity_that_each_adds": null, "other_optical_frequencies_cm-1": null, "highest_polar_longitudinal_frequency_cm-1": null}, "structure": {"cell": {"a": 5.429, "c": 14.352}, "sites": [["Pb", "6a", 0, 0, 0], ["Zn", "6a", 0, 0, 0.218], ["O", "18b", 0.042, 0.3595, 0.2749]], "relaxed_in": "r²SCAN", "starting_structure": "a calculated one from the Materials Project"}, "ground_state": {"method": "r²SCAN", "program": "dft", "energy_above_hull_meV_per_atom": 12, "magnetic_order": "none"}, "notes_on_the_results": {"notes": ["The k-mesh may be coarse for the vibrations. It wasn't refined further, since a small error in their forces would change the static permittivity by under 4%.", "The numbers that follow are only as calculated, and are too unsure to count as results. In r²SCAN the least direct gap is only 0.22 eV, under our limit of 0.3 eV, below which the response to a field may not be converged.", "Electronic permittivity ε∞, with the ions held: 6.72 in the plane of a and b and 6.32 along c, with a mean of 6.59. Well below the gap and above the vibrations, the mean gives a refractive index of 2.567, and the birefringence is 0.078, with the lower index for a field along c. The least direct gap is only 0.22 eV in r²SCAN, whose gaps are usually too narrow, and spin–orbit coupling is left out, so the electronic permittivity and the figures that follow from it may be far off.", "Born charges in e, as means over directions: Pb +4.50, Zn +2.39, O −2.30 (principal values −2.96, −2.28 and −1.65). For a shift and a field along c they are +4.62, +2.23 and −2.28.", "Static permittivity, with the ions free and the cell held: 16.6 in the plane of a and b and 24.3 along c, with a mean of 19.2. Of the 12.6 that the ions add to the mean permittivity, 5.42 comes from the vibration at 201 cm⁻¹ (kinetic energy 87% O), 1.99 from that at 386 cm⁻¹ (94% O) and 1.52 from that at 336 cm⁻¹ (88% O and 11% Zn). The lowest vibration that adds 0.1 or more is at 156 cm⁻¹ (51% Zn, 25% O and 24% Pb), and adds 1.05. The polar vibrations' mean frequency, weighted by what each adds and taken over inverse squares, is 227 cm⁻¹.", "Optical vibrations at Γ, without the longitudinal shift, run from 101 to 582 cm⁻¹, and number 27. The lowest optical vibration's kinetic energy is 52% Pb and 47% Zn, and the highest one's 100% O. With the field that a long polar wave brings, the highest frequency in any direction is 586 cm⁻¹, and that vibration's kinetic energy is 95% O."]}, "run_times": {"this_property": ["r²SCAN DFPT Γ-point phonons, permittivity and Born charges with their ground state (10 atoms, 7×7×7 k-mesh, further k-points of its own for the field's response): 53 s on 16 vCPUs (AMD EPYC)."]}}